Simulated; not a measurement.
{"formula": "IrSbSe", "space_group": "P2_13", "property": "second-order optical susceptibility", "method": {"name": "r²SCAN perturbation theory to third order, for the electrons at low frequency with the ions held", "program": "The DFT code for the response for the crystal's structure, with our own scripts for the figures over directions", "known_error": "In our tests on CdTe, ZnGeP₂, GaAs and ZnO, whose gaps in r²SCAN are under 1.5 eV, the largest entries were 1.2, 1.2, 1.35 and 3.2 times those measured with infrared light (ZnO's by Zu et al., arXiv:2304.14532), and a smaller entry was far rougher."}, "notes": ["The response has local fields but no excitons, and keeps r²SCAN's own gap, which is about 1.7 eV on its k-mesh, though a mesh can miss the band edges.", "d is half of χ⁽²⁾, in Voigt's notation with x, y and z along a, b and c. Symmetry, and Kleinman's at low frequency, gives the entries that aren't listed, and all change sign in the inverted crystal.", "A powder's d is Kurtz and Perry's root mean square over orientations, which ignores phase matching. The largest d is a size, without its sign.", "A direction in square brackets is a lattice vector's.", "The values leave out spin–orbit coupling.", "The remaining notes are on the crystal's structure and ground state.", "The gap in r²SCAN is typically 20 to 30% too narrow, by our tests."], "structure": {"cell": {"a": 6.229}, "sites": [["Ir", "4a", 0.254, 0.254, 0.254], ["Sb", "4a", 0.626, 0.626, 0.626], ["Se", "4a", 0.8703, 0.8703, 0.8703]], "relaxed_in": "r²SCAN", "starting_structure": "a calculated one from the Materials Project"}, "values": {"powder_d_pm_per_V": 1.88, "largest_d_with_pump_and_harmonic_polarised_alike_pm_per_V": 2.57, "light_polarised_for_that_d": "along [111]", "d_pm_per_V": {"d14": -2.23}, "refractive_index": 3.986, "miller_ratio_pm_per_V": 0.001}, "ground_state": {"method": "r²SCAN", "program": "dft", "energy_above_hull_meV_per_atom": 0, "magnetic_order": "none"}, "notes_on_the_results": {"notes": ["Miller's ratio is the powder's d over the cube of the mean linear susceptibility. The run bounds its own numerical error at 0.04 pm/V in an entry of d, which leaves out the errors of the cutoff and the PAW data.", "The structure was relaxed with older ones."]}, "run_times": {"this_property": ["r²SCAN DFPT Raman tensors and χ⁽²⁾ with their ground state (12 atoms, 4×4×4 k-mesh, further k-points of its own for the field's response): 7.2 min on 16 vCPUs (Intel Xeon)."]}}